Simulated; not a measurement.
{"formula": "C11H7NO6", "space_group": "P-1", "property": "refractive index and optical absorption", "method": {"name": "r²SCAN+rVV10 by independent particles, moved to HSE06's gap, without excitons, local fields, phonons or spin–orbit coupling", "program": "dft", "known_error": "In our tests on three crystals of molecules or rare-gas atoms the refractive index was 6 to 9% too high, partly because their relaxed cells are denser than the measured ones."}, "notes": ["Local fields, which are strong in a molecule or a molecular ion, would lower the index most along its bonds, and can halve the birefringence, though they hardly changed a carbonate's.", "The onsets rest on HSE06's gap, which is too narrow in such crystals, and leave out excitons, which lower a real edge and so take back much of that error, or reverse it. In our two tests, that gap lay 0.3 and 0.4 eV above the measured edge of absorption.", "Coordinates of k are in the reciprocal axes of the conventional cell.", "The remaining notes are on the crystal's structure and ground state.", "In a crystal of molecules, the gap in r²SCAN+rVV10 was typically 35 to 45% narrower than by G₀W₀ in our tests."], "values": {"refractive_index_at_long_wavelengths": 1.86, "electronic_permittivity": 3.48, "refractive_index_at_589_nm": 1.98, "refractive_index_at_589_nm_by_polarisation": {"at 26° from a": 1.54, "at 13° from b": 2.04, "at 34° from c": 2.28}, "birefringence_at_long_wavelengths": 0.576, "birefringence_at_589_nm": 0.744, "abbe_number": 7.9, "onset_of_direct_absorption_at_1_per_μm_eV": 2.97, "onset_above_band_gap_eV": 0.04, "onset_of_direct_absorption_at_10_per_μm_eV": 3.14, "direct_absorption_at_589_nm_per_μm": 0, "efficiency_of_an_ideal_solar_cell_0.5_μm_thick_by_direct_absorption_percent": 4.8}, "structure": {"cell": {"a": 7.27, "b": 7.832, "c": 10.051, "alpha": 72.13, "beta": 70.84, "gamma": 67.64}, "sites": [["C", "2i", 0.0026, 0.2453, 0.2396], ["C", "2i", 0.0383, 0.3877, 0.7444], ["C", "2i", 0.0849, 0.533, 0.1428], ["C", "2i", 0.1214, 0.6808, 0.6307], ["C", "2i", 0.1477, 0.4948, 0.6249], ["C", "2i", 0.2088, 0.7998, 0.5134], ["C", "2i", 0.2222, 0.6226, 0.0196], ["C", "2i", 0.2668, 0.4382, 0.4944], ["C", "2i", 0.3202, 0.7393, 0.386], ["C", "2i", 0.3385, 0.8879, 0.9282], ["C", "2i", 0.3482, 0.5576, 0.3758], ["H", "2i", 0.0433, 0.2481, 0.745], ["H", "2i", 0.189, 0.939, 0.5246], ["H", "2i", 0.3066, 0.908, 0.8252], ["H", "2i", 0.2943, 1.0218, 0.9595], ["H", "2i", 0.3859, 0.8329, 0.295], ["H", "2i", 0.437, 0.5058, 0.2782], ["H", "2i", 0.4997, 0.8099, 0.9245], ["O", "2i", 0.0269, 0.0933, 0.2196], ["O", "2i", 0.1024, 0.3602, 0.1304], ["O", "2i", 0.2135, 0.7845, 0.0404], ["O", "2i", 0.3198, 0.12, 0.586], ["O", "2i", 0.3309, 0.2239, 0.3582], ["O", "2i", 0.3271, 0.5525, 0.9162], ["N", "2i", 0.3083, 0.2474, 0.4786]], "relaxed_in": "r²SCAN+rVV10", "starting_structure": "a measured one from the Crystallography Open Database"}, "ground_state": {"method": "r²SCAN+rVV10", "program": "dft", "energy_above_hull_meV_per_atom": 374, "magnetic_order": "none"}, "notes_on_the_results": {"notes": ["Every transition is moved up by 0.75 eV, which makes the least direct gap 2.97 eV, as in HSE06. The band gap in HSE06 is 2.93 eV, and without phonons nothing is absorbed between the two.", "The transition across r²SCAN+rVV10's least direct gap, at a point near k = (0.46, 0.05, 0.14), is weak: its Kane energy 2|p|²/m is 0.05 eV, as a mean over polarisations. The first transition at that point whose mean Kane energy is 1 eV or more lies 0.95 eV higher.", "Some polarisation reaches 1 per μm at 2.97 eV, and at 3.90 eV all of them do, a spread of 0.93 eV. The first polarisation lies at 44° from c and the last at 51° from a, 41° apart.", "Up to 10 eV, the mean ε₂, smoothed by 0.1 eV, has 6 peaks, of which the lowest in energy and the most prominent are 3.0 at 3.3 eV, 3.3 at 4.1 eV, 2.7 at 5.5 eV and 1.1 at 8.0 eV.", "Sunlight (AM1.5G) offers 2.3 mA/cm² above the band gap of 2.93 eV, of which a film 500 nm thick on a mirror, with no reflection at its front, absorbs 2.0. With only the radiative loss of a perfect absorber with that gap, a film's efficiency would be 4.8%.", "The remaining notes are on the crystal's structure and ground state.", "Its volume ends 6% smaller than in the measured structure from which it began. The calculation leaves out thermal and zero-point expansion."]}, "run_times": {"this_property": ["HSE06 single point with band energies (50 atoms, 24 k-points, bands at 6 k-points): 43 s on 32 vCPUs (Intel Xeon).", "r²SCAN+rVV10 single point with independent-particle optics (50 atoms, 48 k-points, 212 bands, k·p interpolation between the k-points): 48 s on 16 vCPUs (Intel Xeon).", "r²SCAN+rVV10 single point with independent-particle optics (50 atoms, 48 k-points, 1 k-point for the optics, 65 empty bands): 26 s on 16 vCPUs (AMD EPYC).", "Together these used 43 vCPU-minutes."]}}